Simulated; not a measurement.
{"film": "amorphous In–Ga oxide (In:Ga = 3:1)", "defect": "one added H", "method": "Plane-wave PAW DFT in VASP 6.6.1, with the potentials In_d, Ga_d_GW, Zn, O and H, at 450 eV, in a periodic amorphous cell of about 72 metal atoms, made self-consistent at the one k-point (¼, ¼, ¼). Each run begins with a rough one in PBEsol, which in a charged cell gives a BRMIX warning, as it starts from neutral atoms. Every run is a single point at a structure that r²SCAN relaxed in our DFT code, in a cell that a learned potential had quenched. A defect's structure is a minimum from a search about one site. It needn't be the lowest there, nor its charge the stable one. The cell has one defect for about 100 O, and a uniform background cancels any charge. Its O are matched to the perfect film's by the least movement, which also names any vacant site, and a distance from the defect is from the nearest of that site and its H. r²SCAN and LAK are meta-GGAs, and HSE06 is a screened hybrid. A shift is a core electron's binding energy, as XPS sees it, less its element's mean in the perfect cell. An initial-state shift has no hole, and is that of the depth of r²SCAN's 1s level, for the metals too. A shift with the hole comes from the cost in total energy of taking an electron from one atom's O 1s, In 3d, Ga 2p or Zn 2p shell and out of the cell, while the valence electrons relax, without spin, and the atoms and the other core electrons are held. That cost less the 1s level's depth is set against its mean over eight O, or two atoms of that metal, drawn at random from the perfect cell, and the difference is added to the initial-state shift. A defect's cell is aligned with the perfect one on the levels of the half of the atoms that lie furthest from the defect. The atoms described are any hydroxyl's O, the nearest metal to any H on metal and, where electrons are trapped, the nearby metal or pair of metals whose spheres gain most s electrons in r²SCAN. Beside an H, those must also match the metals that hold the electrons in our DFT code. If that leaves no O or no metal, the most changed one is added, which is that within 4 Å whose 1s level the defect moves most, up or down. In, Ga and Zn count as bonded to O within 2.65, 2.35 and 2.5 Å, and to H within 2.45, 2.2 and 2.25, and H to O within 1.3.", "film's_making": "The film is modelled by 8 cubic, periodic and stoichiometric cells of 180 atoms, with no surface and no hydrogen of their own. A learned potential cooled each from a melt, at 10 K/ps from 1,900 to 700 K, at no pressure. r²SCAN relaxed the cells to zero pressure, though a cube keeps a shear stress of about 1 GPa, and aged them: it put a vacancy (neutral, and +2) or a proton at each O, or a hydride beside each metal atom, relaxed, undid that and relaxed again, and kept any form that was over 0.04 eV lower with no O–O or metal–metal bond. A wider search can still find lower ones. A sputtered or ALD film isn't made so, and its structure may differ.", "known_errors": "An initial-state shift can have the wrong sign beside a defect: in our first 450 or so defects, r²SCAN's hole added 0.4 to 1.0 eV at a hydroxyl, and took 0.3 to 1.0 eV from a metal with trapped electrons, 0.2 ± 0.1 from a hydride's metal and 0.1 ± 0.2 from an O beside a vacancy. Beside a charged defect that was alone, with no free carriers, the shifts would be roughly 0.2 eV higher for each positive charge and lower for each negative one, which can be 100% of them, and that isn't added. The few drawn atoms leave the zero of the shifts with a hole unsure by about 0.04 eV, or 8% of a shift of 0.5 eV. In five defects' cells, a cutoff of 600 eV or four k-points moved r²SCAN's shifts by at most 0.01 eV, or 2% of their mean size. Between gases, such shifts were within about 5% of those of PySCF with all electrons, though each metal had only two or three gases. No larger cell was tried, and no second code has repeated a film.", "lab_check": "Against hydroxyls' measured O 1s shifts in eight crystalline hydroxides and oxyhydroxides, r²SCAN's were 14% (0.16 eV) off on average, mostly too small, which passes our bar of 25%. LAK's and HSE06's were 12% off. In amorphous InGaZnO₄, ZnGa₂O₄ and ZnAl₂O₄, seven separations of O 1s from a metal's line, less the same in that metal's own oxide, were 92% (0.23 eV) off in r²SCAN, which misses that bar, though the sources themselves scatter by 0.1 to 0.3 eV. The shifts of metal–metal bonds in GaSe and InSe had the right sign and were 33% too small, but are too few for a test. No shift at a vacancy or a hydride was checked.", "series": "XPS shifts: added H atoms in amorphous In–Ga oxide (In:Ga = 3:1)", "cell": {"name": "cell 2, site 76", "atoms_with_no_defect": "In54 Ga18 O108", "side_Å": 13.36, "film's_density_g/cm³": 6.51}, "charge": "−1", "hydrogen_is": "H on metal", "atoms_within_4_Å_of_the_defect_or_described_below,_by_their_numbers_in_this_cell,_xyz_in_Å": "H 180: 0.00 0.00 0.00; Ga 55: -1.34 -0.68 0.28; O 137: 1.72 1.28 -0.06; In 5: 2.13 -0.77 0.20; In 24: -0.22 2.26 -0.93; O 171: -0.48 0.79 -2.41; O 148: -1.71 -0.13 2.05; O 106: 1.04 -1.95 -1.57; O 76: 1.03 -2.31 0.99; O 120: -2.73 0.26 -0.58; O 163: -1.39 -2.47 -0.29; O 92: -1.50 2.26 1.03; O 101: 1.29 0.54 2.76; In 25: -0.38 1.79 2.80; Ga 64: 0.35 -3.36 -0.52; In 26: -0.49 -2.04 -3.02; In 22: 2.75 1.90 1.89; In 27: -3.38 1.21 1.42; In 52: -2.51 0.93 -2.85; O 77: 1.38 2.88 -2.37", "about_this_form": ["This form came from a search for H on metal, which usually isn't the lowest at this charge: in r²SCAN a hydroxyl beside a metal–metal bond is often lower.", "The film doesn't go back once this defect is undone, so its changes include a lasting rearrangement."], "atoms": [{"line": "O 1s of atom 171", "is": "the most changed O within 4 Å", "neighbours_(and_how_many_O_each_metal_has)": "In at 2.09 Å (6 O), In at 2.09 Å (6 O), In at 2.19 Å (6 O)", "from_the_defect_Å": 2.58, "in_the_perfect_film": "Ga at 1.81 Å (4 O), In at 2.08 Å (6 O), In at 2.24 Å (6 O)", "moved_from_there_Å": 1.91, "initial-state_shift_in_r²SCAN_eV": -0.74, "of_which_the_change_from_the_perfect_film_eV": -0.5, "shift_with_the_hole_eV": {"r²SCAN": -0.98, "LAK": -1.03, "HSE06": -1.0}}, {"line": "Ga 2p of atom 55", "is": "the nearest metal to an H on metal", "neighbours": "O at 1.87, 1.89 and 1.89 Å; H at 1.53 Å; nearest metal In at 3.00 Å", "from_the_defect_Å": 1.53, "in_the_perfect_film": "O at 1.81, 1.85, 1.87 and 1.91 Å; nearest metal In at 3.00 Å", "moved_from_there_Å": 0.24, "initial-state_shift_in_r²SCAN_eV": -0.15, "of_which_the_change_from_the_perfect_film_eV": 0.06, "shift_with_the_hole_eV": {"r²SCAN": -0.37, "LAK": -0.36, "HSE06": -0.41}}], "other_atoms_within_4_Å": {"columns": "the atom (and its neighbours), its distance from the defect in Å, its initial-state shift in r²SCAN, and the change in that from the perfect film, in eV", "rows": ["O 137 (In4) 2.14 -0.01 0.01", "In 5 (5 O and 1 H, was 6 O) 2.27 0.11 -0.09", "In 24 (6 O) 2.45 0.25 0.02", "O 148 (In3Ga, was In2Ga) 2.67 -0.17 0.10", "O 106 (In3Ga, was In2Ga) 2.71 -0.56 0.44", "O 76 (InGa2) 2.72 -0.10 -0.12", "O 120 (In3Ga) 2.80 -0.42 -0.12", "O 163 (InGa2, was In2Ga2) 2.85 0.28 -0.19", "O 92 (In4) 2.90 0.20 -0.01", "O 101 (In3, was In4) 3.09 -0.38 -0.16", "In 25 (6 O, was 5 O) 3.34 0.10 0.05", "Ga 64 (5 O) 3.42 0.00 0.02", "In 26 (5 O, was 7 O) 3.68 -0.16 0.08", "In 22 (6 O) 3.84 -0.47 -0.05", "In 27 (6 O, was 5 O) 3.86 0.09 0.04", "In 52 (6 O, was 5 O) 3.92 -0.09 -0.14", "O 77 (In4) 3.97 -0.29 -0.32"]}, "initial-state_shifts_in_r²SCAN_of_the_cell's_108_O": {"mean_change_from_the_perfect_film_of_the_10_within_4_Å_eV": -0.09, "greatest_eV": {"here": 0.8, "at_the_same_sites_in_the_perfect_film": 0.83}, "number_over_+0.8_eV": {"here": 1, "at_the_same_sites_in_the_perfect_film": 1}}, "rough_addition_to_the_shifts_beside_the_defect_if_it_were_alone,_with_no_background_or_free_carriers,_as_a_point_charge_in_the_film's_calculated_static_permittivity_eV": -0.17, "mean_seconds_for_one_hole_on_16_vCPUs,_with_the_last_two_starting_from_r²SCAN's_orbitals": {"the start in PBEsol": 257, "r²SCAN": 364, "LAK": 572, "HSE06": 2214}, "run_times": ["r²SCAN ground state, with core levels and field gradients, in VASP, 2 runs (180 to 181 atoms): 721 to 739 s each on 16 vCPUs (AMD EPYC).", "single points with a core hole in r²SCAN, then LAK, then HSE06, in VASP, 2 runs (181 atoms): 3,363 to 3,456 s each on 16 vCPUs (Intel Xeon).", "LAK ground state, with core levels and field gradients, in VASP (181 atoms): 1,217 s on 16 vCPUs (AMD EPYC).", "HSE06 ground state, with core levels and field gradients, in VASP (181 atoms): 3,193 s on 16 vCPUs (AMD EPYC)."]}